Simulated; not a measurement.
{"formula": "CsSbS2", "space_group": "P2_1/c", "property": "relaxed structure and ground state", "method": {"name": "B3LYP", "program": "dft", "in_general": "The crystal is relaxed with density functional theory in a plane-wave PAW code, using B3LYP, a hybrid functional that was fitted to molecules, with a fifth of exact exchange, with spin. DFT starts from a learned potential's guess (PET-MAD or PET-OMat) where that lies near the starting structure, and from the starting structure too where the guess goes far. A few collinear magnetic orders are tried wherever a moment survives, and the relaxation keeps the starting symmetry unless such an order lowers it. All this is at 0 K, for perfectly ordered crystals, without zero-point energy, spin–orbit coupling, a Hubbard U or long-range dispersion forces. Here r²SCAN relaxes each crystal first and searches its magnetic orders. B3LYP then relaxes it again on a coarser k-mesh, and its energy is corrected to the usual mesh by the change that r²SCAN shows between the two. In HSE06, where we tested it, that leaves an error of about 2 meV per atom in an insulator, and up to 20 in a metal. Where both functionals give a crystal no moments and a gap of over 0.15 eV, and r²SCAN shows that the coarser mesh displaces its structure, that is corrected in the same way."}, "structure": {"cell": {"a": 9.112, "b": 10.105, "c": 7.195, "beta": 90.5}, "sites": [["Cs", "4e", 0.144, 0.0808, 0.2513], ["Sb", "4e", 0.3517, 0.6432, 0.2536], ["S", "4e", 0.1976, 0.7504, 0.5016], ["S", "4e", 0.2394, 0.0661, 0.7526]], "relaxed_in": "B3LYP", "starting_structure": "a measured one from the Crystallography Open Database", "before_relaxation": {"space_group": "P2_1/c", "cell": {"a": 7.715, "b": 9.784, "c": 7.059, "beta": 101.44}, "sites": [["Cs", "4e", 0.1556, 0.0738, 0.2877], ["Sb", "4e", 0.3987, 0.6651, 0.3505], ["S", "4e", 0.1885, 0.7451, 0.5447], ["S", "4e", 0.3118, 0.0662, 0.8022]]}}, "values": {"volume_Å3_per_atom": 41.4, "density_g_per_cm3": 3.2, "band_gap_eV": 3.13, "least_direct_gap_eV": 3.22, "magnetic_order": "none"}, "measured": ["Measured at an unlisted temperature: a = 7.715 Å, b = 9.784 Å, c = 7.059 Å and β = 101.44° (Doklady Akademii Nauk SSSR 251, 603, 1980; COD 1530125). The relaxed volume is 26.9% larger. In the measured cell, the relaxed fractional coordinates put the farthest atom 0.74 Å from its measured place. One Cs atom's 3 nearest Sb in the measured crystal lie at a mean of 4.18 Å, and in the relaxed one the same atoms lie at a mean of 4.67 Å. One Cs atom's 8 nearest S in the measured crystal lie at a mean of 3.67 Å, and in the relaxed one the same atoms lie at a mean of 3.81 Å. Either the calculation or the measurement may be at fault, since published coordinates are often much less sure than the cell."], "notes_on_the_results": {"notes": ["Relaxed CsSbS₂: space group P2_1/c, 16 atoms in the primitive cell, 41.40 Å³ per atom, 3.20 g/cm³", "Neighbours: Cs has 8 S at 3.67 to 3.98 Å. Sb has 3 S (1 at 2.35 and 2 at 2.52 Å) [SbS₃ trigonal pyramid]. S1 has 2 Sb at 2.52 Å (112° apart) and 4 Cs (1 at 3.82, 1 at 3.83 and 2 at 3.98 Å). S2 has 1 Sb at 2.35 Å and 4 Cs at 3.67 to 3.80 Å.", "The strongest bonds, judged by their lengths, form layers, and the shortest contact between those is Cs–Sb at 4.64 Å.", "Elemental Sb couldn't be calculated in B3LYP, so there is no formation energy.", "Magnetism: no moments.", "r²SCAN had relaxed the crystal to 33.74 Å³ per atom.", "Band gap (B3LYP): 3.13 eV, indirect, from a point near k = (0.5, 0.01, 0.3) to a point near k = (0.26, 0, 0). The least direct gap is 3.22 eV, at a point near k = (0.39, 0.14, 0). On this structure r²SCAN's gap is 2.24 eV, and its least direct gap is 2.32 eV. Here k is in the reciprocal axes of the conventional cell."]}, "run_times": {"this_calculation": ["r²SCAN single point, 3 runs (16 atoms): from 9 s (12 k-points) to 27 s (72 k-points) on 4 vCPUs (Intel Xeon), summing to 52 s.", "r²SCAN single point (16 atoms, 72 k-points): 16 s on 16 vCPUs (Intel Xeon).", "r²SCAN relaxation (16 atoms, 20 k-points, 8 steps): 54 s on 4 vCPUs (Intel Xeon Platinum 8488C).", "B3LYP relaxation, 2 runs (16 atoms, 12 k-points): 28 s (2 steps) and 4.1 min (15 steps) on 16 vCPUs.", "r²SCAN single point with band energies, 4 runs (16 atoms, 16 k-points): from 9 s (bands at 30 k-points) to 11 s (bands at 52 k-points) on 16 vCPUs (Intel Xeon), summing to 39 s.", "B3LYP single point with band energies (16 atoms, 16 k-points, bands at 3 k-points): 21 s on 32 vCPUs (AMD EPYC).", "Together these used 1.8 vCPU-hours."]}}